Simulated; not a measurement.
{"formula": "MnInO3", "space_group": "P6_3/mmc", "property": "core-level shift in X-ray photoemission", "of": {"line": "In 3d", "reference": "indium, in space group 139"}, "method": {"name": "r²SCAN without a U or spin–orbit coupling, with a core electron taken out of one atom in a supercell of 80 atoms, and the valence electrons relaxed (ΔSCF). Our own script subtracts the reference crystal's result", "program": "VASP 6.6.1, with our DFT code and pydefect 0.10.1 for a charged supercell's images", "known_error": "Our only tests on magnets were ten lines of Fe, Co, Ni, NiO, Co₃Sn₂S₂, CuBi₂O₄ and VN (to which r²SCAN gives moments), of which divalent Cu's lay 1.5 eV below the measured one, and the others from 0.7 below to 0.4 above, while in ionic oxides without moments most lines were about 1 eV too high."}, "notes": ["The hole leaves the supercell charged. The screening part includes a correction of +0.30 eV for its periodic images, with the electrons' permittivity of 5.7 to 8.0 that our DFT code gives in PBEsol+U.", "Counted from the valence band's top, as the known error's measurements of such crystals are too, a shift tells as much of that top as of the atom's charge. Counted from the Fermi level, as most spectra are, the line would lie higher by up to that top's real distance from the conduction band. The top is r²SCAN's, whose error differs between kinds of state, so a small shift between two crystals with unlike tops may be the functional's.", "A positive shift is a higher binding energy than the reference's. The initial-state part is from the level's depth in the ground state, and the screening part is positive where the hole is screened less well than in the reference. Satellites, vibrations and surfaces are left out.", "The level's depth is from the crystal's own cell, and the screening part from two runs of the supercell with the same settings, with the hole and without. There the hole's atom is a species of its own, and the others may have softer PAW files.", "The reference was calculated at its measured structure.", "The remaining notes are on the crystal's structure and ground state.", "Another structure of this formula, one from the Materials Project in space group P6_3cm, lies 6 meV per atom below the crystal.", "A real form can lie above another if it is made at high pressure or temperature. DFT can also misrank two forms, as r²SCAN puts rutile above anatase, and hcp Co above bcc.", "In our tests on oxides, the gap in r²SCAN with a U missed measured ones by 0.5 eV on average, and was about as often too wide as too narrow.", "r²SCAN+U can choose the wrong magnetic order, or give one to a crystal that really has none."], "caution": "The crystal's structure or ground state is in some doubt; see the notes after the results.", "values": {"binding_energy_from_the_valence_band_top_eV": 444.49, "binding_energy_shift_eV": 0.59, "initial_state_part_eV": -0.86, "screening_part_eV": 1.45, "counted_from": "the valence band's top", "reference_counted_from": "the Fermi level"}, "structure": {"cell": {"a": 3.403, "c": 11.599}, "sites": [["Mn", "2c", "1/3", "2/3", 0.25], ["In", "2a", 0, 0, 0], ["O", "2b", 0, 0, 0.25], ["O", "4f", "1/3", "2/3", 0.0852]], "relaxed_in": "r²SCAN+U (U = 1.7 eV on Mn)", "starting_structure": "a calculated one from the Materials Project"}, "ground_state": {"method": "r²SCAN+U", "program": "our DFT code", "energy_above_hull_meV_per_atom": 7, "magnetic_order": "antiferromagnetic", "kind_of_order_is_decided_in_this_method": false}, "notes_on_the_results": {"notes": ["The spins were started in the crystal's antiferromagnetic order, but without its U. The reference, indium, is calculated with no moments allowed, so any shift includes what the moments themselves do.", "The remaining notes are on the crystal's structure and ground state.", "The magnetic order is undecided, since the states that were compared may fill their orbitals differently.", "In rougher runs, whose k-points may differ, another magnetic order lies only 1.0 meV per Mn below the one that is given, and has a gap in r²SCAN+U that is about 0.4 eV wider.", "In its magnetic order, a distortion strains the crystal by up to 0.6%, which is averaged out in the structure that is given."]}, "run_times": {"this_property": ["Our DFT code, PBEsol+U DFPT permittivity and Born charges with their ground state (20 atoms, 162 k-points, further k-points of its own for the field's response, spin-polarised): 60 s on 16 vCPUs (AMD EPYC).", "pydefect, image-charge correction: 2 s on 4 vCPUs (AMD EPYC).", "Its runs, timed or not, include those on its reference."]}}